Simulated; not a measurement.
{"material": "Pm-3m FeRh(110) on Fd-3m MgAl₂O₄(110)", "family": "metals on semiconductors and insulators", "design": {"substrate": "MgAl2O4", "film": "FeRh", "fit": 1}, "method": "One abrupt interface between two stoichiometric slabs in vacuum, at 0 K, with the film strained to the substrate. Indices are on the axes of each space group's standard setting. Each crystal was relaxed beforehand in r²SCAN+rVV10 in VASP. The learned potential PET-MAD ranked its faces and endings, and with D3 chose the arrangement, and but for magnetic metals and some other magnets set the film's thinning and inner displacements and each slab's far face, which DFT holds as they are. r²SCAN+rVV10 in our DFT code (PAW, 480 eV, dipole correction) relaxed up to 6 Å on each side of the interface, and the same atoms of each slab alone, for up to three pairs of endings. The values are those of the pair with the highest work of separation less the cost of its two cuts, which is the potential's less what the bare slabs gain in DFT. Band edges are those of the unstrained bulk crystals in HSE06, plus any spin–orbit shift from r²SCAN in VASP, lined up by the atoms' potentials in each slab's middle, and followed to the interface along any field there.", "check_against_measurements": {"summary": "The barriers were compared with published measurements on 249 pairs, whatever face was measured and with a pair's two barriers related by its measured gap, and were 0.45 eV off for electrons and 0.53 for holes (root mean square), with the largest misses on wide gaps. Their differences between two substrates under one metal beat predicting none, though for electrons only narrowly without the gaps of over 5 eV, but those between two metals on one substrate didn't: they were 0.44 eV off against 0.38, though 70% of those measured at 0.2 eV or more had the right sign. The works were compared with those of 62 pairs, mostly from liquid drops on ceramics or glass and then raised by 28% (the median by which the solid metals' calculated surface energies exceed their liquids' measured surface tensions), and were 0.76 J/m² too high on average, most of all on nitrides, SiC and diamond, and their differences were worse than predicting none (1.04 against 0.54 J/m²). The dipole is unchecked. Where two metals' barriers were calculated to differ by 0.65 eV or more, the measured difference was typically a third of that, so a ranking of metals is the calculation's, and may not hold in real contacts. The 25 electron barriers that were calculated at 0.6 eV or less, with 1.5 eV or more for holes, were 0.5 eV too low on average. About a fifth of the library was added after this comparison: most of its magnets, ordered alloys and semimetals, every crystal of over 24 atoms, and those with Pr, Nd or a noble gas. Eleven electron barriers with those metals, seven of them Cr's, were then 0.77 eV off, or 0.43 without Cr on BN, which was 2.2 eV too low. Three more were stopped unfinished.", "properties": {"electron barrier": {"bar": "missed, with an error in a change of substrate of 0.63 eV, against a bar of 0.40 and 1.31 for predicting no change", "least_change_taken_as_resolved": "0.65 eV"}, "hole barrier": {"bar": "missed, with an error in a change of substrate of 0.80 eV, against a bar of 0.40 and 1.71 for predicting no change", "least_change_taken_as_resolved": "0.8 eV"}}, "failed": {"a barrier's change between two metals on one substrate": "an error of 0.44 eV, against a bar of 0.40 and 0.38 for predicting no change", "work of separation": "an error in a change of 1.04 J/m², against a bar of 0.45 and 0.54 for predicting no change"}}, "known_limit": "Against measurements of liquid metals on crystals with a gap, this method's works of separation did worse than predicting no change. They are those of ideal, clean faces, and can be many times the measured ones, above all on diamond, SiC and nitrides. Our DFT code often warns that a k-mesh, which is shifted off Γ, lacks the crystal's symmetry. For 107 bulk crystals with that warning, the HSE06 gaps were within 0.1 eV of VASP's. Its effect on the slabs is untested.", "warnings": ["r²SCAN often makes a magnetic metal's moments too large, as it may FeRh's.", "Nothing tests how far the two crystals would react in time, or whether this interface could be grown. Other faces, endings or oxygen contents can give very different values."], "caution": "Some of these results are doubtful; see the notes after them.", "substrate": {"formula": "MgAl2O4", "space_group": "Fd-3m", "lattice_lengths_A": [8.062, 8.062, 8.062], "face": "(110)", "cells_in_the_ending": 1, "outer_planes_before_relaxing": "AlO, O at 0.3 Å, Mg₂Al₂O₄ at 1.6 Å, Al₂O₂ at 2.9 Å (the cut goes through a plane of Al₂O₂, and leaves it partly filled, with AlO)", "on_the_relaxed_bare_face": "each element's outermost atom lies at a depth of 0.0 Å for O, 0.5 Å for Al and 1.3 Å for Mg", "hse06_gap_eV": 7.27, "r2scan_rvv10_gap_without_spin_orbit_coupling_eV": 6.22, "spin_orbit_coupling_included": false, "bare_ionisation_energy_eV": 8.51, "bare_electron_affinity_eV": 1.24}, "film": {"formula": "FeRh", "space_group": "Pm-3m", "lattice_lengths_A": [2.984, 2.984, 2.984], "face": "(110)", "cells_in_the_ending": 1, "outer_planes_before_relaxing": "FeRh, FeRh at 2.1 Å", "on_the_relaxed_bare_face": "each element's outermost atom lies at a depth of 0.0 Å for Fe and 0.3 Å for Rh", "note": "The lattice lengths are the unstrained crystal's, and the bare levels the strained film's.", "bare_work_function_eV": 5.04}, "fit": "4 cells of FeRh(110) on 1 of MgAl₂O₄(110), with [001] along [1-10], in 46.0 Å² and 146 atoms; the film is strained by −4.5% and −4.5% in the plane and +4.9% along its normal", "values": {"electron_barrier_eV": 3.38, "hole_barrier_eV": 3.89, "work_of_separation_J_per_m2": 1.49, "shortest_distance_across_A": 1.85, "interface_dipole_eV": 0.43}, "standard_errors": {}, "definitions": {"electron_barrier_eV": "The substrate's conduction edge less the Fermi level.", "hole_barrier_eV": "The Fermi level less the substrate's valence edge.", "work_of_separation_J_per_m2": "The energy to part the interface into two relaxed slabs, with the film still strained.", "shortest_distance_across_A": "The shortest distance between an atom of the substrate and one of the film.", "interface_dipole_eV": "How far joining raises the film's levels against the substrate's, from where a common vacuum level puts them."}, "search": ["the learned potential PET-MAD, with D3's dispersion, relaxed 32 placings, and has a work of separation of 1.49 J/m² for this one", "MgAl₂O₄ ends, before relaxing and in one cell of its face, in AlO, O at 0.3 Å, Mg₂Al₂O₄ at 1.6 Å, Al₂O₂ at 2.9 Å (the cut goes through a plane of Al₂O₂, and leaves it partly filled, with AlO)", "FeRh ends, before relaxing and in one cell of its face, in FeRh, FeRh at 2.1 Å", "the potential has no spin, and was given V in place of Fe", "in the search, magnetic FeRh kept its bulk's structure throughout"], "other_endings": [], "bonding": "shortest distance across 1.85 Å (Fe–O, the film's atom first); contacts within 1.17 times their covalent radii and 0.7 Å of both atoms' shortest: Fe–O 4.4 per nm² at 1.85–1.97 Å, Rh–Al 4.4 per nm² at 2.73 Å", "magnetism": ["bulk FeRh is ferromagnetic, with 3.4 µB on Fe and 1.1 µB on Rh and 4.4 µB for each formula unit, which came lowest from 4 collinear starts in VASP's r²SCAN before it was relaxed, by 55 meV for each magnetic atom; longer and non-collinear orders weren't tried, and the real crystal's may differ", "in our DFT code's spheres, which differ from VASP's, its magnetic atoms nearest the interface have 3.1 to 3.4 µB on Fe, against 3.4 µB on Fe at the bare face; inside the slab they have 3.4 µB on Fe", "with spins started as in the bulk, the joined cell has 103.5 µB, and its parts 103.6"], "moments_of_the_structures_atoms_bohr_magnetons": [0.0, -0.0, 0.0, 0.0, -0.0, -0.0, -0.0, -0.0, -0.0, 0.0, 0.0, -0.0, 0.0, 0.0, 0.0, 0.0, 0.0, -0.0, 0.0, 0.0, 0.0, 0.0, 0.0, 0.0, 0.0, 0.0, 0.0, -0.0, -0.0, 0.0, 0.0, 0.0, -0.0, -0.0, -0.0, 0.0, 0.0, 0.0, 0.0, 0.0, 0.0, -0.0, -0.0, 0.0, 0.0, 0.0, -0.0, -0.0, -0.0, 0.0, 0.0, 0.0, 0.0, 0.0, 0.0, -0.0, -0.0, 0.0, 0.0, 0.0, 0.0, 0.0, 0.0, -0.0, -0.0, -0.0, -0.0, 0.0, 0.0, -0.0, -0.0, 0.0, 0.0, 0.0, 0.0, 0.0, 0.0, -0.0, -0.0, -0.0, -0.0, 0.0, 0.0, -0.0, -0.0, 0.0, 0.0, 0.0, 0.0, 0.0, 0.0, 0.0, -0.0, 0.0, -0.0, 0.05, -0.0, 0.09, 3.39, 0.97, 3.37, 1.07, 3.36, 1.07, 3.35, 1.08, 3.36, 1.05, 3.38, 0.97, 3.39, 0.97, 3.37, 1.07, 3.36, 1.07, 3.35, 1.08, 3.37, 1.05, 3.37, 0.86, 3.39, 0.97, 3.37, 1.07, 3.35, 1.07, 3.36, 1.08, 3.36, 1.05, 3.24, 0.97, 3.39, 0.97, 3.37, 1.07, 3.35, 1.07, 3.36, 1.08, 3.35, 1.05, 3.11, 0.86], "structure": {"cell_A": [[5.7, 0.0, 0.0], [0.0, 8.062, 0.0], [0.0, 0.0, 46.08]], "symbols": "O Al O Mg Mg Al Al O O O O O O Al Al O O Mg Mg Al Al O O O O O O Al Al O O Mg Mg Al Al O O O O O O Al Al O O Mg Mg Al Al O O O O O O Al Al O O Mg Mg Al Al O O O O O O Al Al O O Mg Mg Al Al O O O O O O Al Al O O Mg Mg Al Al O O O O O Al O Fe Rh Fe Rh Fe Rh Fe Rh Fe Rh Fe Rh Fe Rh Fe Rh Fe Rh Fe Rh Fe Rh Fe Rh Fe Rh Fe Rh Fe Rh Fe Rh Fe Rh Fe Rh Fe Rh Fe Rh Fe Rh Fe Rh Fe Rh Fe Rh", "substrate_atoms": 98, "positions_from_the_learned_potential_A": [[3.7, 4.55, 6.61], [3.01, 3.0, 6.95], [2.93, 1.2, 6.82], [2.95, 5.98, 7.81], [5.48, 4.13, 7.86], [1.57, 0.89, 8.09], [4.17, 0.88, 8.23], [4.21, 2.74, 8.28], [4.38, 7.2, 8.13], [1.48, 2.97, 7.87], [1.4, 7.17, 8.02], [2.78, 1.15, 9.43], [0.07, 0.91, 9.15], [0.06, 6.99, 9.3], [2.87, 3.04, 9.58], [2.86, 4.9, 9.56], [0.0, 5.12, 9.53], [0.01, 1.99, 10.82], [2.85, 7.97, 10.92], [4.29, 5.06, 10.85], [1.42, 5.05, 10.84], [1.26, 6.92, 10.84], [1.56, 3.14, 10.87], [4.46, 6.94, 10.86], [4.14, 3.13, 10.93], [5.7, 5.15, 12.13], [2.85, 4.93, 12.13], [2.85, 3.02, 12.28], [5.7, 7.05, 12.28], [0.0, 0.9, 12.43], [2.85, 1.12, 12.43], [2.85, 6.05, 13.71], [5.7, 4.03, 13.71], [1.43, 1.01, 13.71], [4.28, 1.01, 13.71], [4.12, 2.91, 13.71], [4.43, 7.16, 13.71], [1.58, 2.91, 13.71], [1.27, 7.16, 13.71], [2.85, 1.12, 14.98], [5.7, 0.9, 14.98], [0.0, 7.05, 15.13], [2.85, 3.02, 15.13], [2.85, 4.93, 15.28], [5.7, 5.15, 15.28], [5.7, 2.02, 16.56], [2.85, 0.0, 16.56], [4.28, 5.04, 16.56], [1.43, 5.04, 16.56], [1.27, 6.95, 16.56], [1.58, 3.13, 16.56], [4.43, 6.95, 16.56], [4.12, 3.13, 16.56], [0.0, 5.15, 17.83], [2.85, 4.93, 17.83], [2.85, 3.02, 17.98], [0.0, 7.05, 17.98], [5.7, 0.9, 18.13], [2.85, 1.12, 18.13], [2.85, 6.05, 19.41], [0.0, 4.03, 19.41], [1.43, 1.01, 19.41], [4.28, 1.01, 19.41], [4.12, 2.91, 19.41], [4.43, 7.16, 19.41], [1.58, 2.91, 19.41], [1.27, 7.16, 19.41], [2.85, 1.12, 20.68], [0.0, 0.9, 20.68], [0.0, 7.05, 20.83], [2.85, 3.02, 20.83], [2.85, 4.93, 20.98], [0.0, 5.15, 20.98], [5.7, 2.02, 22.26], [2.85, 7.99, 22.19], [4.28, 5.05, 22.26], [1.42, 5.05, 22.26], [1.25, 6.93, 22.25], [1.57, 3.14, 22.23], [4.45, 6.93, 22.25], [4.13, 3.14, 22.23], [5.7, 5.11, 23.6], [2.85, 4.93, 23.54], [2.85, 3.06, 23.59], [5.7, 7.0, 23.76], [0.0, 0.98, 23.92], [2.85, 1.16, 23.68], [2.85, 6.12, 25.16], [5.7, 4.0, 25.25], [1.52, 0.93, 24.93], [4.18, 0.93, 24.93], [4.15, 2.85, 25.03], [4.36, 7.23, 24.98], [1.55, 2.85, 25.03], [1.33, 7.23, 24.98], [2.85, 1.07, 26.26], [2.85, 3.0, 26.31], [2.85, 4.79, 26.52], [5.7, 6.97, 39.47], [1.42, 0.93, 39.47], [5.7, 0.93, 37.25], [1.42, 6.97, 37.25], [5.7, 6.97, 35.04], [1.42, 0.93, 35.04], [5.7, 0.93, 32.82], [1.42, 6.97, 32.82], [5.7, 6.97, 30.61], [1.42, 0.93, 30.61], [5.7, 0.93, 28.4], [1.42, 6.97, 28.4], [5.7, 2.94, 39.47], [1.42, 4.96, 39.47], [5.7, 4.96, 37.25], [1.42, 2.94, 37.25], [5.7, 2.94, 35.04], [1.42, 4.96, 35.04], [5.7, 4.96, 32.82], [1.42, 2.94, 32.82], [5.7, 2.94, 30.61], [1.42, 4.96, 30.61], [5.7, 4.96, 28.4], [1.42, 2.94, 28.4], [2.85, 6.97, 39.47], [4.27, 0.93, 39.47], [2.85, 0.93, 37.25], [4.27, 6.97, 37.25], [2.85, 6.97, 35.04], [4.27, 0.93, 35.04], [2.85, 0.93, 32.82], [4.27, 6.97, 32.82], [2.85, 6.97, 30.61], [4.27, 0.93, 30.61], [2.85, 0.93, 28.4], [4.27, 6.97, 28.4], [2.85, 2.94, 39.47], [4.27, 4.96, 39.47], [2.85, 4.96, 37.25], [4.27, 2.94, 37.25], [2.85, 2.94, 35.04], [4.27, 4.96, 35.04], [2.85, 4.96, 32.82], [4.27, 2.94, 32.82], [2.85, 2.94, 30.61], [4.27, 4.96, 30.61], [2.85, 4.96, 28.4], [4.27, 2.94, 28.4]], "relaxed_positions_A": [[3.7, 4.55, 6.61], [3.01, 3.0, 6.95], [2.93, 1.2, 6.82], [2.95, 5.98, 7.81], [5.48, 4.13, 7.86], [1.57, 0.89, 8.09], [4.17, 0.88, 8.23], [4.21, 2.74, 8.28], [4.38, 7.2, 8.13], [1.48, 2.97, 7.87], [1.4, 7.17, 8.02], [2.78, 1.15, 9.43], [0.07, 0.91, 9.15], [0.06, 6.99, 9.3], [2.87, 3.04, 9.58], [2.86, 4.9, 9.56], [0.0, 5.12, 9.53], [0.01, 1.99, 10.82], [2.85, 7.97, 10.92], [4.29, 5.06, 10.85], [1.42, 5.05, 10.84], [1.26, 6.92, 10.84], [1.56, 3.14, 10.87], [4.46, 6.94, 10.86], [4.14, 3.13, 10.93], [5.7, 5.15, 12.13], [2.85, 4.93, 12.13], [2.85, 3.02, 12.28], [5.7, 7.05, 12.28], [0.0, 0.9, 12.43], [2.85, 1.12, 12.43], [2.85, 6.05, 13.71], [5.7, 4.03, 13.71], [1.43, 1.01, 13.71], [4.28, 1.01, 13.71], [4.12, 2.91, 13.71], [4.43, 7.16, 13.71], [1.58, 2.91, 13.71], [1.27, 7.16, 13.71], [2.85, 1.12, 14.98], [5.7, 0.9, 14.98], [0.0, 7.05, 15.13], [2.85, 3.02, 15.13], [2.85, 4.93, 15.28], [5.7, 5.15, 15.28], [5.7, 2.02, 16.56], [2.85, 0.0, 16.56], [4.28, 5.04, 16.56], [1.43, 5.04, 16.56], [1.27, 6.95, 16.56], [1.58, 3.13, 16.56], [4.43, 6.95, 16.56], [4.12, 3.13, 16.56], [0.0, 5.15, 17.83], [2.85, 4.93, 17.83], [2.85, 3.02, 17.98], [0.0, 7.05, 17.98], [5.7, 0.9, 18.13], [2.85, 1.12, 18.13], [2.85, 6.05, 19.41], [0.0, 4.03, 19.41], [1.43, 1.01, 19.41], [4.28, 1.01, 19.41], [4.12, 2.91, 19.41], [4.43, 7.16, 19.41], [1.58, 2.91, 19.41], [1.27, 7.16, 19.41], [2.85, 1.12, 20.68], [0.0, 0.9, 20.68], [0.0, 7.05, 20.83], [2.85, 3.02, 20.83], [2.85, 4.93, 20.98], [0.0, 5.15, 20.98], [5.7, 2.03, 22.26], [2.85, 7.99, 22.2], [4.28, 5.05, 22.26], [1.42, 5.05, 22.26], [1.25, 6.93, 22.25], [1.57, 3.15, 22.24], [4.45, 6.93, 22.25], [4.13, 3.15, 22.24], [5.7, 5.11, 23.59], [2.85, 4.93, 23.54], [2.85, 3.06, 23.63], [5.7, 7.0, 23.78], [-0.0, 0.98, 23.91], [2.85, 1.17, 23.68], [2.85, 6.12, 25.16], [5.7, 4.0, 25.22], [1.53, 0.93, 24.92], [4.17, 0.93, 24.92], [4.15, 2.83, 25.09], [4.37, 7.24, 24.99], [1.55, 2.83, 25.09], [1.33, 7.24, 24.99], [2.85, 1.06, 26.26], [2.85, 2.97, 26.42], [2.85, 4.76, 26.48], [5.7, 6.96, 39.61], [1.42, 0.91, 39.61], [5.7, 0.91, 37.4], [1.42, 6.96, 37.4], [5.7, 6.96, 35.18], [1.42, 0.91, 35.18], [5.7, 0.91, 32.98], [1.43, 6.96, 33.01], [5.7, 6.96, 30.84], [1.44, 0.92, 30.81], [5.7, 0.92, 28.56], [1.41, 6.96, 28.8], [5.7, 2.93, 39.61], [1.42, 4.94, 39.61], [5.7, 4.94, 37.4], [1.42, 2.93, 37.4], [5.7, 2.93, 35.18], [1.42, 4.94, 35.18], [5.7, 4.94, 33.0], [1.43, 2.93, 33.01], [5.7, 2.92, 30.84], [1.43, 4.94, 30.84], [5.7, 4.93, 28.64], [1.42, 2.92, 28.75], [2.85, 6.96, 39.61], [4.27, 0.91, 39.61], [2.85, 0.91, 37.4], [4.27, 6.96, 37.4], [2.85, 6.96, 35.18], [4.27, 0.91, 35.18], [2.85, 0.91, 32.99], [4.27, 6.96, 33.01], [2.85, 6.96, 30.83], [4.26, 0.92, 30.81], [2.85, 0.87, 28.23], [4.29, 6.97, 28.8], [2.85, 2.93, 39.61], [4.27, 4.94, 39.61], [2.85, 4.94, 37.4], [4.27, 2.93, 37.4], [2.85, 2.93, 35.18], [4.27, 4.94, 35.18], [2.85, 4.94, 33.01], [4.27, 2.93, 33.01], [2.85, 2.93, 30.81], [4.27, 4.94, 30.84], [2.85, 4.98, 28.32], [4.28, 2.92, 28.75]], "largest_force_eV_per_A": 0.059}, "notes_on_the_results": {"warnings": ["MgAl₂O₄'s bare levels, and so the dipole, are those of its partly filled plane, and may be far from a real surface's. So may the line-up, where the crystals hardly bond.", "Real FeRh is ferromagnetic only above about 370 K, and an antiferromagnet below that (Barton et al., Sci. Rep. 7, 44397)."]}, "run_times": ["structure search with the learned potential PET-MAD and D3 (146 atoms): 413 s on 16 vCPUs (AMD EPYC).", "r²SCAN+rVV10 potentials and edges of a bulk crystal in our DFT code (14 atoms): 4 s on 16 vCPUs (AMD EPYC).", "HSE06 band edges of a bulk crystal in our DFT code (14 atoms): 11 s on 16 vCPUs (Intel Xeon).", "r²SCAN+rVV10 relaxation of a slab in our DFT code, 3 runs (48 to 146 atoms): 55 to 1,994 s each on 16 vCPUs (AMD EPYC).", "r²SCAN+rVV10 single point of a slab in our DFT code (146 atoms): 368 s on 60 vCPUs (Intel Xeon).", "r²SCAN+rVV10 single point of a slab in our DFT code, 2 runs (48 to 98 atoms): 33 to 71 s each on 16 vCPUs (AMD EPYC)."]}